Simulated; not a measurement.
{"formula": "PbVO3Cl", "space_group": "Pnma", "property": "the gap and the moments in HISS, a hybrid with two range separations", "method": {"name": "a middle-range hybrid, starting from the crystal as relaxed in r²SCAN+rVV10", "program": "dft", "run_in": "HISS", "in_general": "HISS has exact exchange only at middle range (Lucero et al., 2012). Spin–orbit coupling and zero-point motion are left out. Allowing for those, in our tests it usually beat HSE06 in main-group semiconductors above 1.5 eV (tetrahedral ones mostly within 0.3), copper and silver halides, and wide-gap ionic crystals, though there it stays too narrow. Narrower gaps were too wide, and transition-metal oxides' by up to 3 eV. The DFT code gives the levels and the moments, and our own scripts find the band edges among them.", "caveats": ["Spin–orbit coupling, which is left out, may narrow this gap. In our tests on 186 insulators with lead, pooled over methods from PBE and r²SCAN to hybrids and G₀W₀, it took 0.3 eV off the gap in the median, and up to 1.4.", "The authors of HISS fitted its three parameters partly to the band gaps of a small set of solids, and this crystal may have been among them."]}, "notes": ["The DFT code calculated the crystal as relaxed in r²SCAN+rVV10, with no atom moved, in HISS, which has exact exchange only at middle range, on PBE: at most 36%, where two electrons are 0.8 Å apart, and none where they meet or are far apart."], "values": {"band_gap_by_HISS_in_eV": 3.63, "excess_of_the_least_direct_gap_over_the_band_gap_by_HISS_in_eV": 0.15}, "structure": {"cell": {"a": 10.026, "b": 5.247, "c": 7.093}, "sites": [["Pb", "4c", 0.1743, 0.25, 0.1051], ["V", "4c", 0.0287, 0.25, 0.5684], ["O", "4c", 0.1404, 0.25, 0.7313], ["O", "8d", 0.0894, 0.0061, 0.3875], ["Cl", "4c", 0.3951, 0.25, 0.4461]], "relaxed_in": "r²SCAN+rVV10", "starting_structure": "a measured one from the Crystallography Open Database"}, "notes_on_the_results": {"notes": ["Band gap (HISS): 3.63 eV, indirect, from Γ to the zone-boundary point k = (0.5, 0, 0.5). The least direct gap is 3.78 eV, at Γ. Spin–orbit coupling, which is left out, may narrow this gap. In our tests on 186 insulators with lead, pooled over methods from PBE and r²SCAN to hybrids and G₀W₀, it took 0.3 eV off the gap in the median, and up to 1.4. r²SCAN+rVV10's own gap is 2.29 eV, and its least direct gap is 2.39 eV. Here k is in the reciprocal axes of the conventional cell."]}, "run_times": {"this_calculation": ["HISS single point with band energies (24 atoms, 32 k-points, bands at 1 k-point): 2.0 min on 16 vCPUs (AMD EPYC)."]}}